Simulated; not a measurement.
{"formula": "CuPdZr2F11", "space_group": "C2/m", "property": "orbital make-up of the electronic states", "method": {"name": "r²SCAN, with Löwdin's projections of the states", "program": "our DFT code", "known_error": "In our tests on 61 crystals, our DFT code and VASP agreed within 0.05 eV on a centre and 1 point on a share nine times in ten, but another choice of orbitals often changes a share by 10 to 60% of itself, and typically moves a centre by 0.1 eV, or by 0.3 for an early metal's d and 0.7 for a metal's p."}, "notes": ["Our DFT code projects the states on free atoms' orbitals, made orthogonal by Löwdin's method, and our own script averages over energy, so counts and shares are approximate.", "A shell's centre is the mean energy of the middle 80% of its filled states, over all its element's atoms, and its marks are the means around their 10% and 90% points. Its count includes its share of the bonds, so a formally empty shell has one too.", "What a shell has below the lowest energy that is counted, as in the 2s bands of N, O and F, is left out, so its count can be short.", "Energies are from the Fermi level, and states are counted down to −12 eV. A shell may have gaps between its marks, so its centre is a mean and needn't be a level. Weight in a distant band can pull a mark far out, and the centre too.", "Densities of states are of both spins, and are converged to about 5%, except beside narrow peaks and in dips. Those at the Fermi level are averaged over about 0.1 eV, so beside a steep edge they take in its tail.", "The rest of the states lies in shells that aren't named, such as most elements' outer s, or in no orbital, as between the atoms. Most metals' empty p shells aren't projected on, so their neighbours' counts and shares take in part of that weight.", "The remaining notes are on the crystal's structure and ground state.", "Without a U, r²SCAN can turn an insulating oxide or halide with moments into a metal.", "r²SCAN can give a metal moments that are too large, or that the real one lacks, and can choose the wrong order."], "caution": "The crystal's structure or ground state is in some doubt; see the notes after the results.", "structure": {"cell": {"a": 9.119, "b": 6.835, "c": 7.897, "beta": 116.16}, "sites": [["Cu", "2a", 0, 0, 0], ["Pd", "2c", 0, 0, 0.5], ["Zr", "4i", 0.4856, 0, 0.2251], ["F", "2d", 0, 0.5, 0.5], ["F", "4g", 0, 0.3306, 0], ["F", "4i", 0.2384, 0, 0.0981], ["F", "4i", 0.2737, 0, 0.6495], ["F", "8j", -0.0181, 0.2114, 0.2844]], "relaxed_in": "r²SCAN", "starting_structure": "a calculated one from the Open Quantum Materials Database"}, "values": {"filled_shells": {"Cu 3d": {"electrons_per_atom": 9.7, "centre_eV": -1.15, "lower_mark_eV": -2.0, "upper_mark_eV": -0.7}, "Pd 4d": {"electrons_per_atom": 8.4, "centre_eV": -2.96, "lower_mark_eV": -6.7, "upper_mark_eV": -2.2}, "Zr 4d": {"electrons_per_atom": 1.5, "centre_eV": -7.33, "lower_mark_eV": -8.4, "upper_mark_eV": -5.3}, "F 2p": {"electrons_per_atom": 5.6, "centre_eV": -6.26, "lower_mark_eV": -7.9, "upper_mark_eV": -5.1}}, "states_at_the_fermi_level_per_eV_per_atom": 0.44, "mean_states_per_eV_per_atom_in_ranges_from_the_fermi_level": {"−1.5 to 0 eV": 0.44, "−0.3 to 0 eV": 0.22, "0 to 0.3 eV": 0.22, "0 to 1.5 eV": 0.089}, "shares_at_the_fermi_level_percent": {"Cu 3d": 43, "Pd 4d": 42, "F 2p": 10, "Zr 4d": 2, "the rest": 4}, "states_at_the_fermi_level_per_eV_per_atom_of_its_element": {"Cu 3d": 2.81, "Pd 4d": 2.75, "Zr 4d": 0.053, "F 2p": 0.058}}, "ground_state": {"method": "r²SCAN", "program": "our DFT code", "energy_above_hull_meV_per_atom": 99, "magnetic_order": "ferromagnetic", "kind_of_order_is_decided_in_this_method": false}, "notes_on_the_results": {"notes": ["Within 1.5 eV of the Fermi level the density of states, per eV and atom and averaged over about 0.1 eV, is highest (1.65) at −1.25 eV. It stays above half of that from −1.33 to −0.93 eV. Within 1.5 eV of the Fermi level it is lowest (0.000) at +1.45 eV.", "The remaining notes are on the crystal's structure and ground state.", "The magnetic order is undecided, since the lowest states are too close to rank with confidence.", "The ground state's Fermi level lies about 0.2 eV above a gap of about 0.7 eV, with 1 electron between them for every 15 atoms, and about 0.6 eV below a gap of about 1.6 eV, with 2 holes between them for every 15 atoms."]}, "run_times": {"this_property": ["Our DFT code, r²SCAN single point with density of states (30 atoms, 140 k-points, 910-point k-mesh for the density of states, spin-polarised): 13 min on 16 vCPUs (Intel Xeon)."]}}